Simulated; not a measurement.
{"formula": "P4O7", "space_group": "P2_1/c", "property": "band gap", "method": {"name": "HSE06, without phonons or spin–orbit coupling, but for the values that name the coupling", "program": "dft", "known_error": "In our tests on crystals of molecules or rare-gas atoms, HSE06's gap was 2 to 4.6 eV narrower than our G₀W₀'s and 3.8 narrower than one measured band gap, though 0.3 above one edge of absorption."}, "notes": ["Coordinates of k are in the reciprocal axes of the conventional cell."], "values": {"band_gap_eV": 5.15, "gap_type": "indirect", "valence_top_at": "Γ", "conduction_bottom_at": "zone-boundary point k = (0.5, 0, 0)", "least_direct_gap_eV": 5.28, "least_direct_gap_at": "zone-boundary point k = (0.5, 0, 0)", "band_gap_with_spin_orbit_eV": 5.15}, "structure": {"cell": {"a": 6.62, "b": 9.667, "c": 10.916, "beta": 119.33}, "sites": [["P", "4e", 0.0183, 0.2099, 0.0178], ["P", "4e", 0.2121, 0.6052, 0.8827], ["P", "4e", 0.3551, 0.6026, 0.1783], ["P", "4e", 0.4663, 0.6601, 0.5521], ["O", "4e", 0.0141, 0.1818, 0.6383], ["O", "4e", 0.107, 0.6848, 0.1188], ["O", "4e", 0.1797, 0.5193, 0.7652], ["O", "4e", 0.2022, 0.6125, 0.5088], ["O", "4e", 0.3008, 0.5249, 0.0273], ["O", "4e", 0.3975, 0.7253, 0.9209], ["O", "4e", 0.4816, 0.2298, 0.3216]], "relaxed_in": "r²SCAN+rVV10", "starting_structure": "a measured one from the Crystallography Open Database"}, "ground_state": {"method": "r²SCAN+rVV10", "program": "dft", "energy_above_hull_meV_per_atom": 120, "band_gap_eV": 4.15, "magnetic_order": "none"}, "notes_on_the_results": {"notes": ["Spin–orbit coupling doesn't change the gap in r²SCAN on this structure, and so is taken not to change HSE06's.", "The remaining notes are on the crystal's structure and ground state.", "Its volume ends 8% smaller than in the measured structure from which it began. The calculation leaves out thermal and zero-point expansion."]}, "run_times": {"this_property": ["HSE06 single point with band energies (44 atoms, 12 k-points, bands at 6 k-points): 29 s on 16 vCPUs (Intel Xeon 6975P-C).", "r²SCAN single point (44 atoms, 20 k-points): 28 s on 4 vCPUs (Intel Xeon 6975P-C).", "r²SCAN single point (44 atoms, 72 k-points): 3 s on one H100 GPU.", "r²SCAN single point with band energies, 2 runs (44 atoms, 20 k-points): 11 s (bands at 30 k-points) and 23 s (bands at 69 k-points) on 16 vCPUs (AMD EPYC).", "r²SCAN+SOC single point with band energies (44 atoms, 20 k-points, with a search for the band edges over many further k-points): 57 s on 16 vCPUs (Intel Xeon).", "Together these used 34 vCPU-minutes and 3 s of an H100.", "Of these, the runs added for a study of the band edges with spin–orbit coupling (methods run: r²SCAN, r²SCAN+SOC) used 26 vCPU-minutes and 3 s of an H100.", "A calculation may also rest on runs that weren't added for it."]}}